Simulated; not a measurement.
{"material": "amorphous Ge₃₇Sb₁₄Te₃₉Se₁₀", "nominal_atomic_percent": {"Ge": 37.0, "Sb": 14.0, "Se": 10.0, "Te": 39.0}, "how_its_cells_were_made": "A learned potential (a NEP) cooled 6 melts of about 100 atoms (starting temperature 1200 K) at 0.7 K/ps, under 0.3 GPa, and another, PET-MAD, annealed them. VASP, in r²SCAN+rVV10 without spin, then relaxed each glass's atoms and volume at 0 K. The melts were cooled under a load, which was chosen to bring six trial glasses near their measured densities. So fast a quench leaves more disorder than a real glass has, and the composition may really crystallise or unmix.", "cell": "Number 3 of 6. One cell's values scatter about the glass's.", "atoms_in_the_cell": {"Ge": 37, "Sb": 14, "Se": 10, "Te": 39}, "structure": {"method": "A learned potential's quench, last relaxed in r²SCAN+rVV10 by our DFT code.", "cubic_cell_side_angstrom": 14.481, "positions_angstrom": {"Ge": [[6.97, 8.67, 10.8], [8.37, 1.1, 2.43], [3.34, 1.59, 6.09], [1.0, 6.63, 7.07], [9.68, 9.21, 8.16], [5.47, 3.75, 0.2], [1.01, 2.18, 13.75], [5.01, 9.7, 1.36], [5.77, 1.61, 5.88], [1.96, 5.3, 11.11], [2.2, 7.09, 4.93], [11.88, 10.98, 2.94], [6.77, 7.63, 6.41], [8.37, 10.8, 5.45], [2.65, 9.14, 9.73], [9.2, 5.87, 10.03], [8.22, 12.75, 9.82], [1.38, 12.99, 13.5], [14.45, 10.89, 5.65], [6.52, 5.38, 12.5], [5.28, 1.43, 9.75], [13.52, 5.08, 7.02], [2.13, 8.68, 13.45], [6.54, 13.86, 6.48], [3.56, 2.67, 13.35], [0.49, 6.13, 3.3], [0.1, 12.29, 10.17], [12.49, 4.39, 1.27], [2.76, 13.13, 7.71], [0.41, 1.81, 2.93], [9.25, 2.13, 7.28], [6.36, 5.91, 1.44], [11.82, 1.64, 4.97], [2.07, 9.69, 4.75], [6.48, 2.29, 3.64], [0.85, 9.57, 0.89], [12.07, 5.06, 9.16]], "Sb": [[13.7, 2.38, 6.83], [10.08, 11.1, 13.09], [10.24, 7.56, 4.08], [11.97, 4.36, 12.13], [11.34, 0.33, 11.66], [11.5, 13.45, 5.56], [9.73, 7.27, 14.11], [5.92, 11.9, 4.73], [7.54, 14.38, 13.45], [4.28, 14.08, 1.38], [4.36, 5.5, 5.85], [11.55, 2.27, 8.79], [0.56, 9.11, 7.88], [13.04, 10.32, 11.31]], "Se": [[11.95, 2.62, 14.05], [9.8, 2.96, 5.08], [0.85, 8.54, 11.44], [9.52, 8.33, 10.65], [3.74, 3.56, 11.15], [12.38, 1.8, 2.64], [6.86, 13.63, 1.84], [8.88, 14.19, 7.12], [9.04, 4.87, 12.31], [1.25, 0.33, 0.9]], "Te": [[2.25, 3.72, 5.05], [14.48, 0.07, 11.62], [4.21, 2.28, 2.27], [6.56, 4.9, 4.06], [13.72, 12.95, 3.8], [8.34, 0.85, 10.84], [2.67, 1.38, 8.6], [3.93, 7.22, 1.76], [5.55, 13.3, 8.84], [9.38, 6.7, 6.78], [2.66, 10.85, 2.4], [9.55, 5.55, 1.95], [10.54, 13.68, 14.24], [11.15, 12.45, 10.12], [6.74, 3.12, 7.76], [4.53, 0.16, 12.95], [0.84, 4.03, 1.28], [13.69, 8.32, 2.45], [6.93, 9.73, 8.16], [12.89, 6.47, 13.67], [14.34, 3.8, 10.35], [14.35, 12.91, 7.59], [11.97, 9.89, 5.5], [2.64, 11.86, 10.4], [12.64, 8.48, 9.15], [13.81, 11.45, 14.41], [2.76, 13.94, 4.82], [9.66, 12.58, 3.58], [4.01, 10.44, 13.4], [2.94, 5.96, 8.73], [7.5, 8.7, 3.94], [6.89, 7.83, 13.62], [12.65, 5.56, 4.6], [4.11, 10.33, 6.33], [9.48, 9.82, 1.1], [7.39, 11.48, 12.2], [3.05, 6.26, 13.54], [6.44, 6.09, 9.87], [7.9, 2.58, 0.17]]}}, "density": {"method": "The volume that VASP's r²SCAN+rVV10 gave after the learned potential's quench.", "known_error": "It was about 4% under the measured density in 32 chalcogenide glasses and films.", "g_per_cm3": 5.55}, "thermal_conductivity": {"method": "Calculated by the harmonic theory of Allen and Feldman, in r²SCAN+rVV10 without spin, by our plane-wave PAW DFT code. That relaxed the cell's atoms again at its volume, to 0.003 eV/Å, and found its force constants by perturbation theory, at 300 eV and Γ. They were interpolated to 4×4×4 wavevectors. The long-ranged forces of the Born charges are left out in this cell, where the filled and empty levels at that k-point, which may be a defect's, lie within 0.5 eV, and the levels there are smeared by 0.05 eV. A mode's diffusivity sums its couplings to the others by the heat flux, and we gave that sum's delta function a Gaussian's standard deviation of 0.33 meV, which is four spacings of the lower half of the modes. The modes have Bose–Einstein statistics, and the structure is frozen at every temperature. Anharmonicity, the long free paths of sound waves, any electrons' heat and a film's interfaces are left out.", "known_error": "It usually reads low, and it failed its check on changes. For about 35 chalcogenide glasses and films at room temperature, it gave a median of about 0.75 of the measured value, and 0.6 to 1.15 for eight in ten. Most bulk selenides read about 0.7, as did Ge₂Sb₂Te₅, the best-measured film, while one laboratory's films and two Te-rich glasses mostly read high. It followed the changes among bulk Ge–Ga–Se glasses, but among like tellurides it did worse than assuming none. Other temperatures are unchecked, and many such glasses soften or crystallise below 600 K.", "at_300_k_w_per_m_k": 0.187, "along_x_y_and_z_at_300_k_w_per_m_k": [0.19, 0.165, 0.206], "by_temperature_w_per_m_k": {"100 K": 0.173, "150 K": 0.181, "200 K": 0.184, "250 K": 0.186, "300 K": 0.187, "400 K": 0.188, "500 K": 0.188, "600 K": 0.188}}, "run_times": ["r²SCAN+rVV10 relaxation, perturbation theory and Allen–Feldman sums in our DFT code (100 atoms): 1,002 s on 16 vCPUs (AMD EPYC)."]}